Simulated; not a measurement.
{"material": "CuS₂ on 3C-SiC(001)", "family": "contacts to silicon carbide", "design": {"semiconductor": "3C-SiC", "face": "(001)", "contact": "CuS2"}, "name": "CuS₂ on 3C-SiC(001)", "semiconductor": "3C-SiC", "semiconductor_face": "(001)", "contact": "CuS2", "contact_structure": "relaxed from COD 9000742", "contact_space_group": "Pa-3", "spin": "none, so any magnetic order is left out", "terminating_element": null, "segregated_element": null, "method": "Periodic cells of alternating semiconductor and contact, each with two interfaces and its own orientation of the contact, which takes the strain. The learned potential PET-MAD chose each cell's endings and arrangement. Our DFT code then relaxed all but the semiconductor's middle in r²SCAN (PAW, 480 eV). A barrier joins r²SCAN's Fermi level to the bulk's HSE06 band edges through the electrostatic potential in that middle, with spin–orbit coupling in the valence edge. It and the interface energy are means of the cell's two interfaces. The interface energy is against the bulk semiconductor and the strained contact, whose strain energy is the learned potential's, at the chemical potentials given, which are in the middle of any range that is left free, and against the pure element for any added atoms. That with no reservoir has each cell at the potentials that favour it least, of those that the two crystals allow. A relaxation has settled once its forces are under 0.12 eV/Å and the next step promises under 0.03 eV, or once they are under 0.35 eV/Å and two steps have gained under 0.03 eV.", "check_against_measurements": {"summary": "This method failed its comparison with measurements on such contacts. Against 8 published barriers of cleanly laid or reacted contacts on bare 6H-SiC, it was 0.39 eV off (root mean square), and 0.18 eV too high on average. Seven more, on oxygen-covered 3C-SiC, were 0.71 eV too low. Over all 15, the difference between two contacts was 0.51 eV off, which is worse than the 0.41 eV of predicting none, and had the right sign in only 12 of 23 pairs that differ by 0.2 eV or more. Most compounds, and interface energies, are unchecked. The calculated gaps are 0.11 to 0.14 eV under the measured ones in Hara's thesis (Kyoto University). So these values are this method's, and aren't known to be a real contact's.", "properties": {}}, "notes": ["with one cell, the barrier is that of the arrangement found, and another search could give a different one", "every interface is clean and at 0 K; the search lets the outer 3 to 4 Å of each crystal mix, which for a reactive metal can take up most or all of the contact, as that may be only 11 Å thick", "the search is short and can miss the lowest arrangement, and the barriers have no image lowering or band bending", "the k-mesh is shifted to leave out the zone's centre, so states at a band's very edge aren't sampled; a negative barrier means that the Fermi level lies in the band, and its size is rough", "VASP supplied the band edges' small steps from the k-mesh to the true extrema, and the spin–orbit shift"], "caution": "Some of these results are doubtful; see the notes after them.", "electron_barrier_eV": -0.08, "hole_barrier_eV": 2.3, "hse06_band_gap_eV": 2.22, "interface_energy_J_per_m2": 0.43, "interface_energy_with_no_reservoir_J_per_m2": 0.79, "values_are": "means over the cells", "cells_without_a_result": 0, "barrier_standard_error_eV": 0.27, "barrier_standard_error_is": "from the 0.27 eV by which such a contact's cells usually scatter", "chemical_potentials_against_the_elements_eV": {"Si": -0.36, "C": -0.36, "Cu": -0.28, "S": -0.14}, "cells": [{"contact_face": "(100)", "contact_strains_percent": [6.4, 6.4], "area_angstrom2": 37.9, "formula": "C40Cu12S22Si44", "electron_barrier_eV": -0.08, "hole_barrier_eV": 2.3, "interface_energy_J_per_m2": 0.43, "rough_electron_barriers_at_the_semiconductors_upper_and_lower_faces_from_the_field_in_its_middle_eV": [0.07, -0.23], "k_mesh": [4, 4, 1], "largest_force_eV_per_angstrom": 0.098, "relaxation_settled": true, "thickest_mixed_layer_angstrom": 0.0, "contact_atoms": 34, "contact_atoms_over_3.6_angstrom_from_the_semiconductors": 25, "structure_from_the_learned_potential": {"lattice_angstrom": [[6.157, 0.0, 0.0], [0.0, 6.157, 0.0], [3.077, -1.614, 40.037]], "species": ["Cu", "Cu", "S", "S", "Cu", "Cu", "S", "S", "Si", "Si", "Si", "Si", "C", "C", "C", "C", "Si", "Si", "Si", "Si", "C", "C", "C", "C", "Si", "Si", "Si", "Si", "C", "C", "C", "C", "Si", "Si", "Si", "Si", "C", "C", "C", "C", "Si", "Si", "Si", "Si", "C", "C", "C", "C", "Si", "Si", "Si", "Si", "C", "C", "C", "C", "Si", "Si", "Si", "Si", "C", "C", "C", "C", "Si", "Si", "Si", "Si", "C", "C", "C", "C", "Si", "Si", "Si", "Si", "C", "C", "C", "C", "Si", "Si", "Si", "Si", "C", "C", "C", "C", "Si", "Si", "Si", "Si", "S", "S", "S", "S", "Cu", "Cu", "S", "S", "Cu", "Cu", "S", "S", "S", "S", "Cu", "Cu", "S", "S", "S", "S", "Cu", "Cu", "S", "S", "S", "S"], "cartesian_positions_angstrom": [[2.806, 2.112, -15.031], [0.249, 5.191, -15.033], [2.455, 4.772, -14.193], [0.61, 1.694, -14.192], [3.018, 5.199, -12.099], [0.058, 2.128, -12.094], [3.137, 1.478, -11.788], [6.101, 4.559, -11.788], [1.678, 4.615, -10.349], [1.402, 1.537, -10.348], [4.443, 4.626, -10.334], [4.793, 1.546, -10.335], [1.548, 3.08, -9.277], [1.528, 6.157, -9.277], [4.631, 6.162, -9.269], [4.603, 3.084, -9.27], [3.078, 0.019, -8.168], [6.155, 3.096, -8.167], [3.077, 3.068, -8.157], [0.001, 6.147, -8.156], [3.078, 4.623, -7.1], [6.156, 1.545, -7.098], [3.076, 1.541, -7.081], [0.002, 4.619, -7.082], [4.615, 4.62, -5.988], [4.619, 1.541, -5.987], [1.543, 4.62, -5.987], [1.536, 1.541, -5.986], [1.538, 0.001, -4.906], [1.539, 3.08, -4.906], [4.618, 0.001, -4.906], [4.617, 3.08, -4.906], [3.079, 3.079, -3.81], [3.079, 0.0, -3.81], [6.157, 3.079, -3.81], [6.157, 0.0, -3.81], [3.079, 4.618, -2.721], [3.079, 1.539, -2.721], [6.157, 4.618, -2.721], [6.157, 1.539, -2.721], [4.618, 1.539, -1.633], [4.618, 4.618, -1.633], [1.539, 1.539, -1.633], [1.539, 4.618, -1.633], [4.618, 3.079, -0.544], [4.618, 0.0, -0.544], [1.539, 3.079, -0.544], [1.539, 0.0, -0.544], [0.0, 0.0, 0.544], [0.0, 3.079, 0.544], [3.079, 0.0, 0.544], [3.079, 3.079, 0.544], [0.0, 1.539, 1.633], [0.0, 4.618, 1.633], [3.079, 1.539, 1.633], [3.079, 4.618, 1.633], [1.539, 4.618, 2.721], [1.539, 1.539, 2.721], [4.618, 4.618, 2.721], [4.618, 1.539, 2.721], [1.539, 0.0, 3.81], [1.539, 3.079, 3.81], [4.618, 0.0, 3.81], [4.618, 3.079, 3.81], [3.08, 3.077, 4.894], [3.079, -0.002, 4.897], [6.157, 3.077, 4.895], [6.158, -0.002, 4.897], [6.157, 4.614, 5.993], [6.156, 1.539, 5.992], [3.08, 4.613, 5.993], [3.079, 1.54, 5.991], [1.54, 4.607, 7.072], [1.54, 1.543, 7.07], [4.618, 4.612, 7.073], [4.618, 1.539, 7.072], [1.54, 6.154, 8.153], [4.616, 6.154, 8.172], [4.62, 3.074, 8.18], [1.54, 3.074, 8.188], [0.014, 6.151, 9.232], [3.064, 6.151, 9.236], [3.093, 3.073, 9.266], [6.146, 3.073, 9.271], [0.0, 1.53, 10.352], [0.001, 4.616, 10.354], [3.078, 1.538, 10.355], [3.079, 4.606, 10.359], [4.614, 1.155, 11.386], [4.617, 4.993, 11.389], [1.539, 1.529, 11.39], [1.539, 4.61, 11.393], [1.419, 3.068, 12.825], [1.643, 6.148, 12.836], [4.643, 1.612, 13.462], [4.654, 4.565, 13.473], [3.195, 3.093, 14.313], [5.882, 0.015, 14.364], [2.43, 3.144, 16.362], [0.627, 6.225, 16.368], [3.065, 0.793, 17.15], [6.173, 3.869, 17.153], [3.693, 4.473, 17.393], [5.531, 1.395, 17.404], [2.434, 1.479, 19.204], [0.638, 4.557, 19.21], [3.084, 3.967, 19.655], [6.139, 0.898, 19.665], [3.638, 0.291, 20.337], [5.586, 3.368, 20.335], [2.503, 3.382, 21.847], [0.568, 0.309, 21.85], [3.065, 0.869, 22.522], [6.152, 3.94, 22.526], [3.709, 4.552, 23.0], [5.518, 1.476, 23.002], [2.47, 1.388, 24.756], [0.596, 4.466, 24.76]]}, "structure_relaxed_in_r2scan": {"lattice_angstrom": [[6.157, 0.0, 0.0], [0.0, 6.157, 0.0], [3.076, -1.564, 39.989]], "species": ["Cu", "Cu", "S", "S", "Cu", "Cu", "S", "S", "Si", "Si", "Si", "Si", "C", "C", "C", "C", "Si", "Si", "Si", "Si", "C", "C", "C", "C", "Si", "Si", "Si", "Si", "C", "C", "C", "C", "Si", "Si", "Si", "Si", "C", "C", "C", "C", "Si", "Si", "Si", "Si", "C", "C", "C", "C", "Si", "Si", "Si", "Si", "C", "C", "C", "C", "Si", "Si", "Si", "Si", "C", "C", "C", "C", "Si", "Si", "Si", "Si", "C", "C", "C", "C", "Si", "Si", "Si", "Si", "C", "C", "C", "C", "Si", "Si", "Si", "Si", "C", "C", "C", "C", "Si", "Si", "Si", "Si", "S", "S", "S", "S", "Cu", "Cu", "S", "S", "Cu", "Cu", "S", "S", "S", "S", "Cu", "Cu", "S", "S", "S", "S", "Cu", "Cu", "S", "S", "S", "S"], "cartesian_positions_angstrom": [[2.765, 1.967, -15.057], [0.299, 5.05, -15.059], [2.467, 4.694, -14.15], [0.601, 1.615, -14.151], [3.051, 5.147, -12.084], [0.026, 2.071, -12.084], [3.165, 1.443, -11.804], [6.069, 4.521, -11.804], [1.647, 4.632, -10.376], [1.43, 1.554, -10.377], [4.459, 4.637, -10.336], [4.774, 1.558, -10.336], [1.552, 3.092, -9.285], [1.526, 6.17, -9.286], [4.635, 6.174, -9.259], [4.6, 3.095, -9.258], [3.076, 0.024, -8.183], [6.159, 3.102, -8.183], [3.072, 3.079, -8.169], [0.005, 6.158, -8.169], [3.077, 4.631, -7.095], [6.159, 1.553, -7.095], [3.073, 1.547, -7.081], [0.006, 4.625, -7.082], [4.616, 4.624, -5.997], [4.62, 1.546, -5.997], [1.544, 4.624, -5.993], [1.535, 1.546, -5.993], [1.538, 0.005, -4.902], [1.54, 3.083, -4.902], [4.619, 0.005, -4.905], [4.617, 3.083, -4.905], [3.079, 3.079, -3.81], [3.079, 0.0, -3.81], [6.157, 3.079, -3.81], [6.157, 0.0, -3.81], [3.079, 4.618, -2.721], [3.079, 1.539, -2.721], [6.157, 4.618, -2.721], [6.157, 1.539, -2.721], [4.618, 1.539, -1.633], [4.618, 4.618, -1.633], [1.539, 1.539, -1.633], [1.539, 4.618, -1.633], [4.618, 3.079, -0.544], [4.618, 0.0, -0.544], [1.539, 3.079, -0.544], [1.539, 0.0, -0.544], [0.0, 0.0, 0.544], [0.0, 3.079, 0.544], [3.079, 0.0, 0.544], [3.079, 3.079, 0.544], [0.0, 1.539, 1.633], [0.0, 4.618, 1.633], [3.079, 1.539, 1.633], [3.079, 4.618, 1.633], [1.539, 4.618, 2.721], [1.539, 1.539, 2.721], [4.618, 4.618, 2.721], [4.618, 1.539, 2.721], [1.539, 0.0, 3.81], [1.539, 3.079, 3.81], [4.618, 0.0, 3.81], [4.618, 3.079, 3.81], [3.08, 3.078, 4.904], [3.079, -0.0, 4.906], [6.155, 3.078, 4.905], [6.157, -0.0, 4.907], [6.155, 4.615, 5.992], [6.155, 1.54, 5.993], [3.081, 4.615, 5.991], [3.081, 1.54, 5.992], [1.54, 4.609, 7.084], [1.54, 1.546, 7.085], [4.618, 4.614, 7.093], [4.618, 1.54, 7.093], [1.54, 6.155, 8.152], [4.616, 6.155, 8.183], [4.62, 3.077, 8.185], [1.54, 3.078, 8.182], [0.016, 6.155, 9.258], [3.061, 6.154, 9.262], [3.086, 3.077, 9.286], [6.152, 3.077, 9.29], [0.007, 1.537, 10.359], [0.008, 4.616, 10.36], [3.067, 1.543, 10.36], [3.069, 4.609, 10.364], [4.612, 1.175, 11.409], [4.616, 4.984, 11.413], [1.537, 1.538, 11.415], [1.538, 4.61, 11.417], [1.425, 3.072, 12.854], [1.635, 6.152, 12.856], [4.634, 1.597, 13.457], [4.667, 4.57, 13.466], [3.222, 3.089, 14.316], [5.91, 0.014, 14.374], [2.432, 3.127, 16.348], [0.624, 6.213, 16.364], [3.049, 0.893, 17.122], [6.138, 3.986, 17.127], [3.678, 4.44, 17.422], [5.537, 1.363, 17.445], [2.459, 1.486, 19.217], [0.611, 4.562, 19.215], [3.117, 3.908, 19.661], [6.108, 0.836, 19.67], [3.68, 0.304, 20.343], [5.543, 3.383, 20.34], [2.468, 3.437, 21.813], [0.599, 0.36, 21.816], [3.08, 0.804, 22.525], [6.135, 3.885, 22.525], [3.699, 4.57, 22.992], [5.525, 1.492, 22.997], [2.478, 1.366, 24.727], [0.587, 4.443, 24.727]]}}], "notes_on_the_results": {"notes": ["at electron barriers under 0.02 eV the Fermi level is inside r²SCAN's own conduction band, whose electrons may hold the barrier up", "the search could add or remove atoms at the chemical potentials given, as if from a reservoir, and the interface energy includes what that gained; had the two crystals been their only source, with pure elements left over, the same cells would give 0.79 J/m², or less if those elements reacted in turn"]}, "run_times": ["structure search with the learned potential PET-MAD (118 atoms): 471 s on 16 vCPUs (AMD EPYC).", "r²SCAN relaxation in our DFT code (118 atoms): 43 s on 16 vCPUs (AMD EPYC).", "r²SCAN single point in our DFT code (118 atoms): 192 s on 16 vCPUs (AMD EPYC)."]}